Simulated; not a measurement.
{"formula": "KTeOF3", "space_group": "P4_2/n", "property": "infrared spectrum", "method": {"name": "r²SCAN, from the harmonic vibrations at Γ and the Born charges", "program": "dft", "known_error": "In our tests of r²SCAN on 200 measured infrared and Raman lines of 41 crystals, half of the frequencies were within 1.6% and nine in ten within 7%, soft ones worst, but no intensity was compared with a measurement."}, "notes": ["By symmetry, the optical modes are 15Ag + 17Bg + 17Eg, seen in Raman spectra alone; 19Au + 19Eu, seen in infrared spectra alone; and 18Bu, seen in neither.", "Only a few kinds of bond are examined in naming a mode's motion, so it may also stretch others.", "The lines are at their harmonic, transverse frequencies. Stability away from Γ wasn't calculated. Intensities are areas, averaged over directions and for a mole of the formula as it's written. A relative one has the largest as 100, and is null where symmetry forbids the line. Brackets give the direction of the field that is absorbed. Only the main shares of the kinetic energy are given.", "The values leave out spin–orbit coupling.", "The remaining notes are on the crystal's structure and ground state.", "The gap of a halide in r²SCAN is typically 25 to 35% too narrow, by our tests."], "caution": "Some of these results are doubtful; see the notes after them.", "values": {"infrared_active_lines": 38, "strongest_line_cm-1": 374, "its_intensity_km_per_mol": 313, "total_intensity_km_per_mol": 1918, "highest_polar_longitudinal_frequency_cm-1": 708, "lines": [{"frequency_cm-1": 33, "symmetry": "Eu (⊥ c)", "relative_intensity": 5, "raman_active": false, "kinetic_energy": "Te 40%, K 31%, F 23%", "motion": "shifts Te₂O₂F₆ groups"}, {"frequency_cm-1": 34, "symmetry": "Eg", "relative_intensity": null, "raman_active": true, "kinetic_energy": "F 43%, K 40%", "motion": "turns Te₂O₂F₆ groups"}, {"frequency_cm-1": 42, "symmetry": "Au (∥ c)", "relative_intensity": 0, "raman_active": false, "kinetic_energy": "Te 51%, F 30%", "motion": "shifts Te₂O₂F₆ groups"}, {"frequency_cm-1": 42, "symmetry": "Bu", "relative_intensity": null, "raman_active": false, "kinetic_energy": "Te 60%, F 25%", "motion": "shifts Te₂O₂F₆ groups"}, {"frequency_cm-1": 47, "symmetry": "Eu (⊥ c)", "relative_intensity": 0, "raman_active": false, "kinetic_energy": "Te 57%, F 22%", "motion": "shifts Te₂O₂F₆ groups"}, {"frequency_cm-1": 56, "symmetry": "Bu", "relative_intensity": null, "raman_active": false, "kinetic_energy": "Te 55%, F 22%", "motion": "shifts Te₂O₂F₆ groups"}, {"frequency_cm-1": 57, "symmetry": "Au (∥ c)", "relative_intensity": 0, "raman_active": false, "kinetic_energy": "Te 65%, F 20%", "motion": "shifts Te₂O₂F₆ groups"}, {"frequency_cm-1": 58, "symmetry": "Ag", "relative_intensity": null, "raman_active": true, "kinetic_energy": "F 71%, Te 27%", "motion": "turns Te₂O₂F₆ groups"}, {"frequency_cm-1": 59, "symmetry": "Bg", "relative_intensity": null, "raman_active": true, "kinetic_energy": "F 41%, Te 35%, K 24%", "motion": "turns Te₂O₂F₆ groups"}, {"frequency_cm-1": 60, "symmetry": "Eg", "relative_intensity": null, "raman_active": true, "kinetic_energy": "F 49%, Te 37%", "motion": "turns Te₂O₂F₆ groups"}, {"frequency_cm-1": 61, "symmetry": "Bg", "relative_intensity": null, "raman_active": true, "kinetic_energy": "F 63%, K 20%", "motion": "turns Te₂O₂F₆ groups"}, {"frequency_cm-1": 67, "symmetry": "Ag", "relative_intensity": null, "raman_active": true, "kinetic_energy": "Te 59%, F 38%", "motion": "turns Te₂O₂F₆ groups"}, {"frequency_cm-1": 67, "symmetry": "Eg", "relative_intensity": null, "raman_active": true, "kinetic_energy": "F 41%, Te 37%, K 19%", "motion": "turns Te₂O₂F₆ groups"}, {"frequency_cm-1": 68, "symmetry": "Eu (⊥ c)", "relative_intensity": 3, "raman_active": false, "kinetic_energy": "K 39%, F 32%, Te 24%"}, {"frequency_cm-1": 70, "symmetry": "Bu", "relative_intensity": null, "raman_active": false, "kinetic_energy": "Te 62%, F 15%", "motion": "shifts Te₂O₂F₆ groups"}, {"frequency_cm-1": 81, "symmetry": "Au (∥ c)", "relative_intensity": 1, "raman_active": false, "kinetic_energy": "F 67%, K 24%", "motion": "bends Te₂O₂F₆ groups"}, {"frequency_cm-1": 89, "symmetry": "Eu (⊥ c)", "relative_intensity": 0, "raman_active": false, "kinetic_energy": "F 47%, K 43%"}, {"frequency_cm-1": 94, "symmetry": "Bu", "relative_intensity": null, "raman_active": false, "kinetic_energy": "F 82%", "motion": "bends Te₂O₂F₆ groups"}, {"frequency_cm-1": 97, "symmetry": "Au (∥ c)", "relative_intensity": 0, "raman_active": false, "kinetic_energy": "K 63%, F 24%"}, {"frequency_cm-1": 98, "symmetry": "Bg", "relative_intensity": null, "raman_active": true, "kinetic_energy": "Te 54%, F 36%", "motion": "turns Te₂O₂F₆ groups"}, {"frequency_cm-1": 107, "symmetry": "Eu (⊥ c)", "relative_intensity": 4, "raman_active": false, "kinetic_energy": "K 64%, F 29%"}, {"frequency_cm-1": 109, "symmetry": "Bu", "relative_intensity": null, "raman_active": false, "kinetic_energy": "K 83%"}, {"frequency_cm-1": 111, "symmetry": "Au (∥ c)", "relative_intensity": 0, "raman_active": false, "kinetic_energy": "K 78%"}, {"frequency_cm-1": 119, "symmetry": "Eg", "relative_intensity": null, "raman_active": true, "kinetic_energy": "K 54%, F 31%"}, {"frequency_cm-1": 120, "symmetry": "Eu (⊥ c)", "relative_intensity": 6, "raman_active": false, "kinetic_energy": "K 76%, F 15%"}, {"frequency_cm-1": 122, "symmetry": "Au (∥ c)", "relative_intensity": 0, "raman_active": false, "kinetic_energy": "K 62%, F 31%"}, {"frequency_cm-1": 125, "symmetry": "Ag", "relative_intensity": null, "raman_active": true, "kinetic_energy": "F 58%, Te 38%", "motion": "turns Te₂O₂F₆ groups"}, {"frequency_cm-1": 130, "symmetry": "Bu", "relative_intensity": null, "raman_active": false, "kinetic_energy": "K 55%, F 28%, Te 16%"}, {"frequency_cm-1": 134, "symmetry": "Bg", "relative_intensity": null, "raman_active": true, "kinetic_energy": "F 56%, K 26%"}, {"frequency_cm-1": 135, "symmetry": "Eu (⊥ c)", "relative_intensity": 4, "raman_active": false, "kinetic_energy": "K 58%, F 29%"}, {"frequency_cm-1": 140, "symmetry": "Au (∥ c)", "relative_intensity": 13, "raman_active": false, "kinetic_energy": "K 84%"}, {"frequency_cm-1": 142, "symmetry": "Eg", "relative_intensity": null, "raman_active": true, "kinetic_energy": "F 53%, Te 23%, K 19%", "motion": "bends Te₂O₂F₆ groups"}, {"frequency_cm-1": 142, "symmetry": "Bg", "relative_intensity": null, "raman_active": true, "kinetic_energy": "F 61%, O 26%", "motion": "bends Te₂O₂F₆ groups"}, {"frequency_cm-1": 144, "symmetry": "Bu", "relative_intensity": null, "raman_active": false, "kinetic_energy": "K 72%, F 21%"}, {"frequency_cm-1": 145, "symmetry": "Ag", "relative_intensity": null, "raman_active": true, "kinetic_energy": "F 56%, O 37%", "motion": "bends Te₂O₂F₆ groups"}, {"frequency_cm-1": 149, "symmetry": "Eu (⊥ c)", "relative_intensity": 0, "raman_active": false, "kinetic_energy": "K 81%"}, {"frequency_cm-1": 150, "symmetry": "Eg", "relative_intensity": null, "raman_active": true, "kinetic_energy": "F 55%, O 16%, K 16%", "motion": "bends Te₂O₂F₆ groups"}, {"frequency_cm-1": 155, "symmetry": "Au (∥ c)", "relative_intensity": 4, "raman_active": false, "kinetic_energy": "K 60%, F 33%"}, {"frequency_cm-1": 157, "symmetry": "Bg", "relative_intensity": null, "raman_active": true, "kinetic_energy": "K 75%, F 23%"}, {"frequency_cm-1": 162, "symmetry": "Ag", "relative_intensity": null, "raman_active": true, "kinetic_energy": "F 88%", "motion": "bends Te₂O₂F₆ groups"}, {"frequency_cm-1": 163, "symmetry": "Bu", "relative_intensity": null, "raman_active": false, "kinetic_energy": "F 68%", "motion": "bends Te₂O₂F₆ groups"}, {"frequency_cm-1": 166, "symmetry": "Eg", "relative_intensity": null, "raman_active": true, "kinetic_energy": "F 53%, K 29%"}, {"frequency_cm-1": 170, "symmetry": "Bg", "relative_intensity": null, "raman_active": true, "kinetic_energy": "F 61%, K 23%", "motion": "bends Te₂O₂F₆ groups"}, {"frequency_cm-1": 174, "symmetry": "Eu (⊥ c)", "relative_intensity": 4, "raman_active": false, "kinetic_energy": "F 68%, K 21%", "motion": "bends Te₂O₂F₆ groups"}, {"frequency_cm-1": 176, "symmetry": "Eu (⊥ c)", "relative_intensity": 2, "raman_active": false, "kinetic_energy": "F 56%, K 36%", "motion": "bends Te₂O₂F₆ groups"}, {"frequency_cm-1": 176, "symmetry": "Au (∥ c)", "relative_intensity": 1, "raman_active": false, "kinetic_energy": "F 51%, K 42%", "motion": "bends Te₂O₂F₆ groups"}, {"frequency_cm-1": 182, "symmetry": "Au (∥ c)", "relative_intensity": 1, "raman_active": false, "kinetic_energy": "F 55%, K 33%", "motion": "bends Te₂O₂F₆ groups"}, {"frequency_cm-1": 183, "symmetry": "Bu", "relative_intensity": null, "raman_active": false, "kinetic_energy": "F 69%, K 20%", "motion": "bends Te₂O₂F₆ groups"}, {"frequency_cm-1": 189, "symmetry": "Bg", "relative_intensity": null, "raman_active": true, "kinetic_energy": "F 84%", "motion": "bends Te₂O₂F₆ groups"}, {"frequency_cm-1": 190, "symmetry": "Ag", "relative_intensity": null, "raman_active": true, "kinetic_energy": "F 90%", "motion": "bends Te₂O₂F₆ groups"}, {"frequency_cm-1": 194, "symmetry": "Eg", "relative_intensity": null, "raman_active": true, "kinetic_energy": "F 92%", "motion": "bends Te₂O₂F₆ groups"}, {"frequency_cm-1": 196, "symmetry": "Eu (⊥ c)", "relative_intensity": 4, "raman_active": false, "kinetic_energy": "F 83%", "motion": "bends Te₂O₂F₆ groups"}, {"frequency_cm-1": 197, "symmetry": "Ag", "relative_intensity": null, "raman_active": true, "kinetic_energy": "F 74%, Te 25%", "motion": "bends Te₂O₂F₆ groups"}, {"frequency_cm-1": 200, "symmetry": "Bu", "relative_intensity": null, "raman_active": false, "kinetic_energy": "F 91%", "motion": "bends Te₂O₂F₆ groups"}, {"frequency_cm-1": 202, "symmetry": "Eg", "relative_intensity": null, "raman_active": true, "kinetic_energy": "F 75%, Te 19%", "motion": "bends Te₂O₂F₆ groups"}, {"frequency_cm-1": 205, "symmetry": "Bg", "relative_intensity": null, "raman_active": true, "kinetic_energy": "F 76%, Te 18%", "motion": "bends Te₂O₂F₆ groups"}, {"frequency_cm-1": 208, "symmetry": "Eg", "relative_intensity": null, "raman_active": true, "kinetic_energy": "F 77%, Te 17%", "motion": "bends Te₂O₂F₆ groups"}, {"frequency_cm-1": 213, "symmetry": "Ag", "relative_intensity": null, "raman_active": true, "kinetic_energy": "F 89%", "motion": "bends Te₂O₂F₆ groups"}, {"frequency_cm-1": 213, "symmetry": "Au (∥ c)", "relative_intensity": 1, "raman_active": false, "kinetic_energy": "F 88%", "motion": "bends Te₂O₂F₆ groups"}, {"frequency_cm-1": 214, "symmetry": "Bu", "relative_intensity": null, "raman_active": false, "kinetic_energy": "F 97%", "motion": "bends Te₂O₂F₆ groups"}, {"frequency_cm-1": 216, "symmetry": "Eu (⊥ c)", "relative_intensity": 7, "raman_active": false, "kinetic_energy": "F 95%", "motion": "bends Te₂O₂F₆ groups"}, {"frequency_cm-1": 223, "symmetry": "Au (∥ c)", "relative_intensity": 0, "raman_active": false, "kinetic_energy": "F 90%", "motion": "bends Te₂O₂F₆ groups"}, {"frequency_cm-1": 225, "symmetry": "Bg", "relative_intensity": null, "raman_active": true, "kinetic_energy": "F 67%, Te 18%", "motion": "bends Te₂O₂F₆ groups"}, {"frequency_cm-1": 233, "symmetry": "Eu (⊥ c)", "relative_intensity": 57, "raman_active": false, "kinetic_energy": "F 82%", "motion": "bends Te₂O₂F₆ groups"}, {"frequency_cm-1": 235, "symmetry": "Bu", "relative_intensity": null, "raman_active": false, "kinetic_energy": "F 81%", "motion": "bends Te₂O₂F₆ groups"}, {"frequency_cm-1": 247, "symmetry": "Au (∥ c)", "relative_intensity": 2, "raman_active": false, "kinetic_energy": "F 80%", "motion": "bends Te₂O₂F₆ groups"}, {"frequency_cm-1": 292, "symmetry": "Eg", "relative_intensity": null, "raman_active": true, "kinetic_energy": "Te 48%, F 30%, O 22%", "motion": "bends Te₂O₂F₆ groups"}, {"frequency_cm-1": 292, "symmetry": "Ag", "relative_intensity": null, "raman_active": true, "kinetic_energy": "Te 62%, F 28%", "motion": "bends Te₂O₂F₆ groups"}, {"frequency_cm-1": 295, "symmetry": "Bg", "relative_intensity": null, "raman_active": true, "kinetic_energy": "O 54%, F 37%", "motion": "bends Te₂O₂F₆ groups"}, {"frequency_cm-1": 301, "symmetry": "Eg", "relative_intensity": null, "raman_active": true, "kinetic_energy": "O 34%, F 33%, Te 33%", "motion": "bends Te₂O₂F₆ groups"}, {"frequency_cm-1": 306, "symmetry": "Bg", "relative_intensity": null, "raman_active": true, "kinetic_energy": "Te 69%, F 29%", "motion": "bends Te₂O₂F₆ groups"}, {"frequency_cm-1": 312, "symmetry": "Ag", "relative_intensity": null, "raman_active": true, "kinetic_energy": "O 45%, F 41%", "motion": "bends Te₂O₂F₆ groups"}, {"frequency_cm-1": 348, "symmetry": "Eu (⊥ c)", "relative_intensity": 86, "raman_active": false, "kinetic_energy": "F 67%, O 28%", "motion": "stretches Te–F antisymmetrically"}, {"frequency_cm-1": 355, "symmetry": "Bu", "relative_intensity": null, "raman_active": false, "kinetic_energy": "O 59%, F 41%", "motion": "bends Te₂O₂F₆ groups"}, {"frequency_cm-1": 358, "symmetry": "Au (∥ c)", "relative_intensity": 6, "raman_active": false, "kinetic_energy": "F 54%, O 45%", "motion": "bends Te₂O₂F₆ groups"}, {"frequency_cm-1": 366, "symmetry": "Bg", "relative_intensity": null, "raman_active": true, "kinetic_energy": "F 76%, Te 20%", "motion": "stretches Te–F antisymmetrically"}, {"frequency_cm-1": 366, "symmetry": "Ag", "relative_intensity": null, "raman_active": true, "kinetic_energy": "F 75%, Te 24%", "motion": "stretches Te–F antisymmetrically"}, {"frequency_cm-1": 374, "symmetry": "Eu (⊥ c)", "relative_intensity": 100, "raman_active": false, "kinetic_energy": "O 42%, F 39%, Te 18%", "motion": "bends Te₂O₂F₆ groups"}, {"frequency_cm-1": 374, "symmetry": "Au (∥ c)", "relative_intensity": 30, "raman_active": false, "kinetic_energy": "F 54%, O 26%, Te 19%", "motion": "stretches Te–F"}, {"frequency_cm-1": 379, "symmetry": "Eg", "relative_intensity": null, "raman_active": true, "kinetic_energy": "F 83%", "motion": "stretches Te–F antisymmetrically"}, {"frequency_cm-1": 402, "symmetry": "Eu (⊥ c)", "relative_intensity": 14, "raman_active": false, "kinetic_energy": "F 77%, Te 16%", "motion": "stretches Te–F"}, {"frequency_cm-1": 408, "symmetry": "Bu", "relative_intensity": null, "raman_active": false, "kinetic_energy": "F 88%", "motion": "stretches Te–F antisymmetrically"}, {"frequency_cm-1": 410, "symmetry": "Au (∥ c)", "relative_intensity": 79, "raman_active": false, "kinetic_energy": "F 80%, Te 17%", "motion": "stretches Te–F antisymmetrically"}, {"frequency_cm-1": 412, "symmetry": "Ag", "relative_intensity": null, "raman_active": true, "kinetic_energy": "F 89%", "motion": "stretches Te–F"}, {"frequency_cm-1": 426, "symmetry": "Bu", "relative_intensity": null, "raman_active": false, "kinetic_energy": "F 74%", "motion": "stretches Te–F"}, {"frequency_cm-1": 437, "symmetry": "Eg", "relative_intensity": null, "raman_active": true, "kinetic_energy": "F 86%", "motion": "stretches Te–F antisymmetrically"}, {"frequency_cm-1": 444, "symmetry": "Bg", "relative_intensity": null, "raman_active": true, "kinetic_energy": "F 91%", "motion": "stretches Te–F antisymmetrically"}, {"frequency_cm-1": 445, "symmetry": "Au (∥ c)", "relative_intensity": 7, "raman_active": false, "kinetic_energy": "F 85%", "motion": "stretches Te–F"}, {"frequency_cm-1": 452, "symmetry": "Eu (⊥ c)", "relative_intensity": 45, "raman_active": false, "kinetic_energy": "F 85%", "motion": "stretches Te–F"}, {"frequency_cm-1": 480, "symmetry": "Eg", "relative_intensity": null, "raman_active": true, "kinetic_energy": "F 92%", "motion": "stretches Te–F"}, {"frequency_cm-1": 481, "symmetry": "Ag", "relative_intensity": null, "raman_active": true, "kinetic_energy": "F 96%", "motion": "stretches Te–F"}, {"frequency_cm-1": 494, "symmetry": "Bu", "relative_intensity": null, "raman_active": false, "kinetic_energy": "F 68%, Te 22%", "motion": "stretches Te–F antisymmetrically"}, {"frequency_cm-1": 508, "symmetry": "Bg", "relative_intensity": null, "raman_active": true, "kinetic_energy": "F 89%", "motion": "stretches Te–F symmetrically"}, {"frequency_cm-1": 516, "symmetry": "Au (∥ c)", "relative_intensity": 39, "raman_active": false, "kinetic_energy": "O 84%", "motion": "stretches Te–O"}, {"frequency_cm-1": 518, "symmetry": "Eu (⊥ c)", "relative_intensity": 8, "raman_active": false, "kinetic_energy": "O 83%", "motion": "stretches Te–O"}, {"frequency_cm-1": 526, "symmetry": "Bu", "relative_intensity": null, "raman_active": false, "kinetic_energy": "O 81%", "motion": "stretches Te–O"}, {"frequency_cm-1": 542, "symmetry": "Eg", "relative_intensity": null, "raman_active": true, "kinetic_energy": "O 94%", "motion": "stretches Te–O antisymmetrically"}, {"frequency_cm-1": 544, "symmetry": "Ag", "relative_intensity": null, "raman_active": true, "kinetic_energy": "O 93%", "motion": "stretches Te–O antisymmetrically"}, {"frequency_cm-1": 545, "symmetry": "Bg", "relative_intensity": null, "raman_active": true, "kinetic_energy": "O 90%", "motion": "stretches Te–O antisymmetrically"}, {"frequency_cm-1": 674, "symmetry": "Eu (⊥ c)", "relative_intensity": 78, "raman_active": false, "kinetic_energy": "O 82%", "motion": "stretches Te–O"}, {"frequency_cm-1": 680, "symmetry": "Bu", "relative_intensity": null, "raman_active": false, "kinetic_energy": "O 77%", "motion": "stretches Te–O"}, {"frequency_cm-1": 684, "symmetry": "Ag", "relative_intensity": null, "raman_active": true, "kinetic_energy": "O 96%", "motion": "stretches Te–O"}, {"frequency_cm-1": 684, "symmetry": "Eg", "relative_intensity": null, "raman_active": true, "kinetic_energy": "O 97%", "motion": "stretches Te–O"}, {"frequency_cm-1": 685, "symmetry": "Bg", "relative_intensity": null, "raman_active": true, "kinetic_energy": "O 97%", "motion": "stretches Te–O"}, {"frequency_cm-1": 708, "symmetry": "Au (∥ c)", "relative_intensity": 0, "raman_active": false, "kinetic_energy": "O 84%", "motion": "stretches Te–O"}]}, "structure": {"origin_choice": 2, "cell": {"a": 10.078, "c": 7.896}, "sites": [["K", "2a", 0.25, 0.25, 0.25], ["K", "2b", 0.25, 0.25, 0.75], ["K", "4c", 0, 0, 0], ["Te", "8g", 0.0939, 0.6192, 0.0397], ["O", "8g", 0.004, 0.0304, 0.6506], ["F", "8g", 0.0105, 0.2356, 0.3918], ["F", "8g", 0.0692, 0.256, 0.9887], ["F", "8g", 0.1055, 0.6888, 0.2796]], "relaxed_in": "r²SCAN", "starting_structure": "a measured one from the Crystallography Open Database"}, "ground_state": {"method": "r²SCAN", "program": "dft", "energy_above_hull_meV_per_atom": 0, "magnetic_order": "none"}, "notes_on_the_results": {"notes": ["The second strongest line, at 348 cm⁻¹, is 86% as strong as the strongest, so a small error could make them change places.", "The Born charges, as means over directions and each element's atoms, are 1.25 for K, 3.84 for Te, −1.51 for O and −1.19 for F. A line's dipole needn't follow from the mean Born charges, since their principal values run from 3.01 to 4.34 for Te, from −2.49 to −0.70 for O and from −2.51 to −0.57 for F."]}, "run_times": {"this_property": ["r²SCAN DFPT Γ-point phonons, permittivity and Born charges with their ground state (48 atoms, 3×3×3 k-mesh, further k-points of its own for the field's response): 5.4 min on 16 vCPUs (Intel Xeon)."]}}